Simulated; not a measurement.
{"formula": "HfSnO4", "space_group": "I4_1md", "property": "Seebeck coefficient against doping and temperature", "of": {"carriers": "electrons"}, "method": {"name": "Boltzmann equation at a constant relaxation time, on HSE06's bands with spin–orbit coupling, as our own script fitted them to its levels and r²SCAN's", "program": "The DFT code and BoltzTraP2 26.3.1", "known_error": "In our only tests with gaps over 1 eV in r²SCAN, on three oxides and TiCoSb, whose gaps reach 2.2 eV, it fell short of all 14 measured coefficients, typically by a third."}, "notes": ["BoltzTraP2 interpolated the bands from 74 k-points that symmetry leaves distinct, and misses further points near the edges by about 1 meV.", "Each mass is that of one parabolic band with as many electrons and the same conductivity or Seebeck coefficient.", "The values without an axis are for grains of all orientations side by side.", "While one sign of carrier conducts, the coefficient depends on how the relaxation time changes with energy, and not on its length. The second set of values has scattering in proportion to the density of states, which in doped crystals missed measurements by more, nearly always falling short, and sometimes had the wrong sign.", "The highest power factor is sought among the dopings of 10¹⁷ to 10²¹ per cm³ that give the coefficient the carriers' own sign, and leave the Fermi level within 0.5 eV of the gap.", "Doping only moves the Fermi level in the static crystal's bands, which is crude at 10²¹ per cm³. Phonon drag and polarons are left out, and whether the crystal can be so doped or so heated isn't calculated.", "The remaining notes are on the crystal's structure and ground state.", "The gap in r²SCAN is typically 20 to 30% too narrow, by our tests."], "caution": "Some of these results are doubtful; see the notes after them.", "structure": {"cell": {"a": 6.788, "c": 6.439}, "sites": [["Hf", "4a", 0, 0, 0], ["Sn", "4a", 0, 0, 0.4966], ["O", "8b", 0, 0.1952, 0.7461], ["O", "8b", 0, 0.1949, 0.25]], "relaxed_in": "r²SCAN", "starting_structure": "a calculated one from the Alexandria database"}, "values": {"net_doping_per_cm3": [1e+18, 1e+19, 1e+20, 1e+21], "seebeck_coefficient_microvolt_per_K": {"300 K": [-358, -172, -49, null], "600 K": [-448, -255, -94, null], "900 K": [-502, -306, -131, null]}, "seebeck_coefficient_with_scattering_by_density_of_states_microvolt_per_K": {"300 K": [-309, -132, -29, null], "600 K": [-398, -208, -59, null], "900 K": [-450, -256, -88, null]}, "seebeck_coefficient_by_axis_microvolt_per_K": {"a": {"300 K": [-358, -172, -49, null], "600 K": [-448, -254, -93, null], "900 K": [-501, -305, -130, null]}, "c": {"300 K": [-359, -173, -50, null], "600 K": [-449, -256, -95, null], "900 K": [-504, -308, -133, null]}}, "conductivity_over_relaxation_time_1e18_per_ohm_m_s": {"300 K": [0.08, 0.79, 7.4, null], "600 K": [0.078, 0.77, 7.2, null], "900 K": [0.075, 0.74, 7.1, null]}, "conductivity_over_relaxation_time_by_axis_1e18_per_ohm_m_s": {"a": {"300 K": [0.071, 0.7, 6.5, null], "600 K": [0.068, 0.68, 6.3, null], "900 K": [0.066, 0.65, 6.2, null]}, "c": {"300 K": [0.099, 0.98, 9.2, null], "600 K": [0.096, 0.95, 9.0, null], "900 K": [0.093, 0.93, 8.8, null]}}, "fermi_level_above_the_conduction_band_bottom_eV": {"300 K": [-0.04, 0.03, 0.21, null], "600 K": [-0.14, -0.01, 0.2, null], "900 K": [-0.26, -0.07, 0.18, null]}, "conductivity_mass_in_electron_masses": {"300 K": [0.35, 0.35, 0.38, null], "600 K": [0.36, 0.37, 0.39, null], "900 K": [0.38, 0.38, 0.4, null]}, "seebeck_mass_in_electron_masses": {"300 K": [0.35, 0.35, 0.36, null], "600 K": [0.35, 0.35, 0.36, null], "900 K": [0.36, 0.36, 0.36, null]}, "highest_power_factor_over_relaxation_time_1e10_W_per_m_K2_s": {"300 K": 2.5, "600 K": 6.8, "900 K": 12}, "doping_at_that_power_factor_per_cm3": {"300 K": 2e+19, "600 K": 5e+19, "900 K": 9e+19}, "seebeck_coefficient_at_that_power_factor_microvolt_per_K": {"300 K": -130, "600 K": -135, "900 K": -136}, "gap_of_these_bands_eV": 4.07}, "ground_state": {"method": "r²SCAN", "program": "dft", "energy_above_hull_meV_per_atom": 50, "magnetic_order": "none"}, "notes_on_the_results": {"notes": ["The bands are r²SCAN's, corrected by a fit to HSE06's own levels at 36 k-points. Near the edges the fit misses a point that is left out of it by about 2 meV, on average.", "The bands have a gap of 4.07 eV, against a gap of 3.02 eV in r²SCAN with spin–orbit coupling.", "Within 0.3 eV of their bottom, the conduction bands have minima at Γ (one valley).", "A null Seebeck coefficient at one doping is where the Fermi level would lie over 0.5 eV beyond the gap, which wasn't calculated.", "The remaining notes are on the crystal's structure and ground state.", "Learned potentials relaxed some other structures of this formula and put them higher, and DFT didn't calculate them, so one may still be lower."]}, "run_times": {"this_property": ["r²SCAN+SOC single point with band energies, 3 runs (12 atoms, 4×4×4 k-mesh): from 11 s (bands at 19 k-points) to 14 s (bands at 43 k-points) on 16 vCPUs (AMD EPYC), summing to 39 s.", "r²SCAN+SOC single point with band energies (12 atoms, 4×4×4 k-mesh, bands at 6 k-points): 22 s on 4 vCPUs (AMD EPYC).", "Gaussian-process model of a hybrid's correction to the bands, 3 runs: 1 to 2 s each on 4 vCPUs (AMD EPYC), summing to 4 s.", "HSE06+SOC single point with band energies, 2 runs (12 atoms, 3×3×3 k-mesh, light settings): 49 s (bands at 12 k-points) and 79 s (bands at 18 k-points) on 16 vCPUs (AMD EPYC).", "BoltzTraP2, band interpolation and Boltzmann transport (12 atoms, 20 bands, 74 irreducible k-points): 7 s on 4 vCPUs (AMD EPYC).", "BoltzTraP2, band interpolation and search for valleys (12 atoms, 20 bands, 74 irreducible k-points): 3 s on 4 vCPUs (AMD EPYC).", "Together these used 47 vCPU-minutes."]}}